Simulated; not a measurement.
{"formula": "BaEu2CoO5", "space_group": "Immm", "property": "Mössbauer parameters", "of": {"nucleus": "151Eu"}, "method": {"name": "r²SCAN", "program": "dft", "known_error": "In our tests its isomer shifts missed 26 measured ones by 1.3 mm/s on average, of a range of 14."}, "notes": ["The parameters are for atoms at rest. Velocities are for the γ ray of 21.54 keV. They are calculated without the U, on the structure and in the magnetic order that r²SCAN+U gave. The coupling is eQVzz, for the ground level's tabulated quadrupole moment Q of +903 mb (Stone, IAEA, INDC(NDS)-0833, 2021).", "The isomer shift is against EuF₃, from the density at the nucleus by a straight line that is fitted to the measured shifts of 26 sites. It spreads the shifts of Eu(II) about half as widely again as they are measured. For Eu(III) it has held only in oxides and a fluoride. Beside Cl and Br, r²SCAN left that ion partly divalent, and its shift 4 mm/s too low. We haven't compared this nucleus's calculated couplings with measured ones.", "Spin–orbit coupling is left out, which can move the gradients at and beside Eu. In our tests it moved some heavy elements' by next to nothing, and Bi's in Bi₂Se₃ by over half.", "The gradients are those of the magnetic state, whose order, uneven filling of the orbitals or slight distortion can give a site a gradient or an asymmetry that the structure's symmetry forbids.", "In a metal, Eu that is really trivalent or of intermediate valence can come out too nearly divalent, with a shift that is several mm/s too low.", "The remaining notes are on the crystal's structure and ground state.", "r²SCAN can make the volume of a compound of divalent Eu 5% too small. It also binds trivalent Eu too weakly, by about 0.6 eV for each Eu atom beyond its usual error, in our test against measurement.", "r²SCAN+U can choose the wrong magnetic order, or give one to a crystal that really has none."], "caution": "The crystal's structure or ground state is in some doubt; see the notes after the results.", "values": {"sites": {"Eu": {"isomer_shift_mm_per_s": -1.1, "quadrupole_coupling_mm_per_s": null}}}, "structure": {"cell": {"a": 3.778, "b": 5.888, "c": 11.607}, "sites": [["Ba", "2a", 0, 0, 0], ["Eu", "4j", 0.5, 0, 0.295], ["Co", "2c", 0.5, 0.5, 0], ["O", "2d", 0.5, 0, 0.5], ["O", "8l", 0, 0.2405, 0.3568]], "relaxed_in": "r²SCAN+U (U = 2.3 eV on Co)", "starting_structure": "a calculated one from the Materials Project"}, "ground_state": {"method": "r²SCAN+U", "program": "dft", "energy_above_hull_meV_per_atom": 0, "magnetic_order": "ferromagnetic", "kind_of_order_is_decided_in_this_method": false}, "notes_on_the_results": {"notes": ["At Eu the calculation gives a quadrupole coupling eQVzz of +10.88 mm/s, from Vzz = +8.66 along c (towards a neighbouring O) and η = 0.67, with Vzz in 10²¹ V/m².", "No quadrupole coupling is given as a value, since the f shell isn't half full, and this calculation can't be relied on for which of its orbitals are filled.", "No hyperfine field is given, since in our tests at Eu and Gd its contact part was 3 to 8 times the whole measured field.", "The remaining notes are on the crystal's structure and ground state.", "Its Eu has a moment of about 6 μB, which marks it as trivalent, or nearly so. The real trivalent ion has no moment in its ground state, since its orbital moment, which is left out here, cancels its spin. r²SCAN+U also puts its one empty majority-spin 4f level at or just above the Fermi level, which closes any real gap or makes it far too narrow.", "The magnetic order is undecided, since the lowest states are too close to rank with confidence.", "The electrons with a U may settle in several states, and this is the lowest that a search found in this cell.", "r²SCAN puts europium's filled 4f states too high, which often closes a gap, and then makes its magnetic order unreliable. In that functional the crystal's electrons nearly fill whole bands, so the real one may well be a semiconductor."]}, "run_times": {"this_property": ["r²SCAN single point (9 atoms, 64 k-points, spin-polarised): 38 s on 4 vCPUs (AMD EPYC).", "r²SCAN single point (9 atoms, 648 k-points, spin-polarised): 49 s on 16 vCPUs (AMD EPYC).", "r²SCAN single point with electric field gradients, 2 runs (9 atoms, spin-polarised): 94 s (1,536 k-points) and 3.9 min (3,000 k-points) on 16 vCPUs (AMD EPYC).", "Together these used 1.7 vCPU-hours."]}}